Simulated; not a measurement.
{"formula": "La6Sb2Se3S", "space_group": "C2/m", "property": "band gap", "method": {"name": "HSE06, without phonons or spin–orbit coupling, but for the values that name the coupling", "program": "dft", "known_error": "In our tests HSE06 closed several narrow gaps, of up to 0.3 eV, and an optical one of 0.75 eV. A zero can also be false where the real crystal has a lower symmetry."}, "notes": ["The calculation keeps the crystal's symmetry, so it could miss a gap that needs orbitals or charges to order, or atoms to pair."], "structure": {"cell": {"a": 19.105, "b": 4.391, "c": 8.777, "beta": 103.26}, "sites": [["La", "4i", 0.1602, 0, 0.5718], ["La", "4i", 0.1633, 0, 0.0908], ["La", "4i", 0.4962, 0, 0.7359], ["Sb", "4i", 0.3345, 0, 0.1676], ["Se", "2a", 0, 0, 0], ["Se", "4i", 0.3297, 0, 0.6636], ["S", "2c", 0, 0, 0.5]], "relaxed_in": "r²SCAN+rVV10", "starting_structure": "a calculated one from the Alexandria database"}, "values": {"band_gap_eV": 0.0, "band_gap_with_spin_orbit_eV": 0.0}, "ground_state": {"method": "r²SCAN+rVV10", "program": "dft", "energy_above_hull_meV_per_atom": 26, "band_gap_eV": 0.0, "band_gap_with_spin_orbit_eV": 0.0, "magnetic_order": "none"}, "notes_on_the_results": {"notes": ["When HSE06 is made self-consistent with spin–orbit coupling, there is still no gap."]}, "run_times": {"this_property": ["HSE06 single point with band energies (12 atoms, 36 k-points, bands at 14 k-points): 51 s on 16 vCPUs (AMD EPYC).", "r²SCAN+SOC single point with band energies (12 atoms, 96 k-points, with a search for the band edges over many further k-points): 50 s on 16 vCPUs (AMD EPYC).", "HSE06+SOC single point with band energies (12 atoms, 36 k-points, bands at 4 k-points): 3.1 min on 32 vCPUs (AMD EPYC).", "r²SCAN single point (12 atoms, 36 k-points): 13 s on 4 vCPUs (AMD EPYC).", "r²SCAN single point (12 atoms, 288 k-points): 17 s on 16 vCPUs (AMD EPYC).", "r²SCAN single point with band energies (12 atoms, 144 k-points, bands at 204 k-points): 22 s on 16 vCPUs (AMD EPYC).", "Together these used 2.3 vCPU-hours."]}}